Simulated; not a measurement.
{"formula": "CsZnAlAs2", "space_group": "Cmme", "property": "band gap", "method": {"name": "HSE06, without phonons or spin–orbit coupling, but for the values that name the coupling", "program": "dft", "known_error": "In our tests on 150 semiconductors to which it gave 1 to 4 eV, HSE06 missed the measured gap by 0.3 eV on average, and was up to about 1 eV too narrow in ionic ones."}, "notes": ["Coordinates of k are in the reciprocal axes of the conventional cell."], "values": {"band_gap_eV": 1.51, "gap_type": "indirect", "valence_top_at": "Γ", "conduction_bottom_at": "zone-boundary point k = (0, 1, 0)", "least_direct_gap_eV": 1.59, "least_direct_gap_at": "Γ", "band_gap_with_spin_orbit_eV": 1.48}, "structure": {"cell": {"a": 6.164, "b": 14.785, "c": 6.17}, "sites": [["Cs", "4g", 0, 0.25, 0.2342], ["Zn", "4c", 0, 0, 0], ["Al", "4b", 0.25, 0, 0.5], ["As", "8m", 0, 0.1002, 0.7121]], "relaxed_in": "r²SCAN+rVV10", "starting_structure": "a calculated one from the Alexandria database"}, "ground_state": {"method": "r²SCAN+rVV10", "program": "dft", "energy_above_hull_meV_per_atom": 70, "band_gap_eV": 1.23, "magnetic_order": "none"}, "notes_on_the_results": {"notes": ["The gap with spin–orbit coupling is HSE06's, less the 0.03 eV that the coupling takes from the gap in r²SCAN on this structure.", "The remaining notes are on the crystal's structure and ground state.", "The crystal lies 70 meV per atom above another structure of this formula, one from our own calculations in space group I-4m2."]}, "run_times": {"this_property": ["HSE06 single point with band energies (10 atoms, 75 k-points, bands at 4 k-points): 21 s on 16 vCPUs (AMD EPYC).", "r²SCAN single point, 2 runs (10 atoms): 7 s (36 k-points) and 12 s (144 k-points) on 4 vCPUs.", "r²SCAN single point with band energies, 2 runs (10 atoms, 36 k-points): 6 s (bands at 8 k-points) and 16 s (bands at 63 k-points) on 4 vCPUs (AMD EPYC).", "r²SCAN+SOC single point with band energies (10 atoms, 36 k-points, with a search for the band edges over many further k-points): 11 s on 16 vCPUs (AMD EPYC).", "Together these used 11 vCPU-minutes.", "Of these, the runs added for a study of the band edges with spin–orbit coupling (methods run: r²SCAN, r²SCAN+SOC) used 5.7 vCPU-minutes.", "A calculation may also rest on runs that weren't added for it."]}}